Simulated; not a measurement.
{"formula": "YMnO3", "space_group": "P6_3cm", "property": "spontaneous polarisation and its reversal", "method": {"name": "r²SCAN+U (U = 1.7 eV on Mn), by the Berry phase along a path from a relaxed non-polar structure, at 0 K", "program": "The DFT code, with our own scripts for that structure, the path, the branch and the barrier", "known_error": "In our tests on 22 ferroelectric phases, the polarisation at 0 K was typically 28% from the one measured at finite temperature and usually too high, by half or more in all five with barriers under 5 meV per atom. At worst it was 6.6 times the measured one in SrBi₂Ta₂O₉ and 3.5 times in Sn₂P₂S₆, or 1.9 and 2.3 times other published values, which we took up only after seeing those misses. No measurement tests the barrier or the field."}, "notes": ["The polarisation is the change from the reference, a non-polar structure halfway to the reversed crystal, on the one branch that the Berry phase follows over 6 points of a path from there to the crystal, which are interpolated and not relaxed. It is the charge that this route carries, and one that moves other atoms, or turns whole molecules, can give another size or the opposite sign.", "The shifts of the crystal's sites run from the reference to the crystal, and are measured from the mean of the O atoms.", "The reference is the top of the path. Another route could be easier.", "References were sought only in the crystal's primitive cell. An antipolar order that needs a larger cell wasn't tried, and could lie far lower, even below the crystal.", "The remaining notes are on the crystal's structure and ground state.", "In our tests on oxides, the gap in r²SCAN with a U missed measured ones by 0.5 eV on average, and was about as often too wide as too narrow.", "r²SCAN+U can choose the wrong magnetic order, or give one to a crystal that really has none."], "caution": "Some of these results are doubtful; see the notes after them.", "values": {"spontaneous_polarisation_μC_per_cm2": 6.9, "switching_barrier_upper_bound_meV_per_atom": 22.2, "polar_well_depth_upper_bound_meV_per_atom": null, "ideal_switching_field_upper_bound_MV_per_cm": null, "its_components_along_the_axes_μC_per_cm2": {"c": 6.9}, "quanta_between_branches_μC_per_cm2": {"c": 49.1}, "shifts_along_the_polarisation_Å": {"Y1": -0.27, "Y2": 0.23, "Mn": 0.02, "O1": 0.29, "O2": -0.2, "O3": 0.05, "O4": -0.01}, "reference_band_gap_eV": 1.18, "reference_energy_above_the_crystal_meV_per_atom": null, "reference_structure": {"space_group": "P6_3/mmc", "cell": {"a": 3.582, "c": 11.252}, "sites": [["Y", "2a", 0, 0, 0], ["Mn", "2c", "1/3", "2/3", 0.25], ["O", "2b", 0, 0, 0.25], ["O", "4f", "1/3", "2/3", 0.0846]]}}, "measured": ["The measured spontaneous polarisation is 5.5 μC/cm², along c (quoted by Gao et al., arXiv:1010.0653, 2010).", "Measured: spontaneous polarisation 5.5 μC/cm² (hexagonal).", "Measured: spontaneous polarisation 6 μC/cm².", "Measured: spontaneous polarisation 6 μC/cm² (hexagonal, approximate)."], "structure": {"cell": {"a": 6.138, "c": 11.446}, "sites": [["Y", "2a", 0, 0, 0], ["Y", "4b", "1/3", "2/3", 0.044], ["Mn", "6c", 0.3338, 0, 0.2753], ["O", "2a", 0, 0, 0.2986], ["O", "4b", "1/3", "2/3", 0.2561], ["O", "6c", 0.3066, 0, 0.1122], ["O", "6c", 0.3596, 0, 0.4383]], "relaxed_in": "r²SCAN+U (U = 1.7 eV on Mn)", "starting_structure": "a measured one from the Crystallography Open Database"}, "ground_state": {"method": "r²SCAN+U", "program": "dft", "energy_above_hull_meV_per_atom": 0, "magnetic_order": "ferrimagnetic", "kind_of_order_is_decided_in_this_method": false}, "notes_on_the_results": {"notes": ["Relaxed with its symmetry held, the reference came out 22.2 meV per atom above the crystal. It is given with its own axes, origin and order of sites.", "The ideal field, which is too unsure to be given as a value, came out as 62.9 MV/cm, from the path's steepest slope of the energy against the polarisation, with the whole crystal turning over at once. Real crystals switch at far lower fields, by moving the walls between domains, if they don't break down first.", "The path has a gap at every point that was calculated.", "With a U this crystal's electrons have several states, which weren't searched again in the reference. That could therefore lie lower, so its energy, the well's depth and the field aren't given as values. Where a reference slides back into the crystal, it is relaxed again from a symmetric filling of the orbitals, which can leave it tens of meV per atom too high.", "The remaining notes are on the crystal's structure and ground state.", "The magnetic order is undecided, since the lowest states are too close to rank with confidence.", "The gap depends on the order: in r²SCAN+U and on the same k-points, another state, with opposed spins and no net moment, has a gap that is 0.06 eV wider."]}, "run_times": {"this_property": ["r²SCAN+U relaxation (30 atoms, 32 k-points, spin-polarised, 6 steps): 38 s on 16 vCPUs (AMD EPYC).", "r²SCAN+U single point (30 atoms, 108 k-points, spin-polarised): 27 s on 16 vCPUs (AMD EPYC).", "r²SCAN+U single point with band energies, 2 runs (30 atoms, 108 k-points, spin-polarised): 31 s (bands at 4 k-points) and 60 s (bands at 51 k-points) on 16 vCPUs (AMD EPYC).", "r²SCAN+U single point with Berry-phase polarisation, 6 runs (30 atoms, 48 k-points, spin-polarised): 17 to 22 s each on 16 vCPUs (AMD EPYC), summing to 1.9 min.", "Together these used 73 vCPU-minutes."]}}